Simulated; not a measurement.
{"step": "Ta(NH3)Br2* → TaBr2* + NH3*", "face": "ε-TaN(10-11)", "about": "Part of a network of reactions for the thermal atomic layer deposition of TaN on itself. The slab was cut from the crystal at rev-vdW-DF2's lattice (a = 5.210, c = 2.913 Å), and is 9.2 Å thick, with its lowest 58% of atoms held and N outermost. In rev-vdW-DF2 it had the lowest surface energy of 12 endings with the film's own formula, of 4 low-index faces that aren't polar, each in its smallest cell. In rev-vdW-DF2's tests of this slab with Cl, CO and an adatom, a finer k-mesh than the energies' moved an energy of adsorption by up to 0.02 eV (0.7%), a wider cell (where the site was the same) by 0.006 eV (0.3%), and more held layers by 0.03 eV (1.1%), where the percentages are of those energies' mean size. Vibrations are taken on a rigid slab, so by the reduced mass the stretch of a bond to one of its N, other than H's, can be a quarter or more too low. The film is taken to be this form of the crystal, though it may grow in another, or be amorphous.", "method": "Plane-wave PAW DFT in our DFT code. rev-vdW-DF2 made the structures and vibrations, from starts that learned potentials proposed, and r²SCAN+rVV10, optB88-vdW and RPBE are single points on those structures. optB88-vdW is close kin to rev-vdW-DF2, so their agreement shows little, and RPBE has no dispersion, so it binds large fragments too weakly. A star marks what is adsorbed. Each fragment is alone in its cell on a clean face, where a film that grows is crowded and rough. Energies are electronic, with no zero-point energy unless they say so. The slab is Ta48N48, with its lowest 56 atoms held, in a cell of 1.12 nm² by 25 Å, with a dipole correction. Its k-mesh is 2×2 shifted for structures and 3×3 shifted for energies, which are extrapolated from a Gaussian smearing of 0.2 eV. Each energy had a search for lower electronic states. rev-vdW-DF2's also tested for a magnet, and the other methods have spin only where it found one. Wavenumbers are with the slab held still, so by the reduced mass the stretch of a bond to one of its atoms is too low, by up to about half where that atom is much the lighter. Reactants and products are each at their lowest found, and apart, from runs that aren't among those timed here. Atoms count as bonded within 1.22 times the sum of their covalent radii plus 0.1 Å, and hollows of different stacking aren't told apart.", "search": "The learned potential PET-MAD began 18 scans and 40 guesses with the bonds half made, and refined the lowest, which it also tried at 24 other places. Another learned potential climbed from 32 copies of the lowest tops. DFT tried 2 of the lowest paths, and a lower one may exist. Moves between sites and conformers are taken to be faster than the step. One calculator jumped between all these structures, which is the likely cause of any warning on its trajectory's energy.", "known_errors": ["Against 15 barriers of small molecules on Ru, Rh, Ir and NiAl, derived from measurements (three are those of functionals that match molecular beams, one of them RPBE), the mean absolute error was 0.41 eV (46% of the mean size) in rev-vdW-DF2, 0.50 (55%) in r²SCAN+rVV10, 0.35 (39%) in optB88-vdW and 0.16 (18%) in RPBE. On average rev-vdW-DF2 put the 7 from the gas 0.56 eV (77%) too low, the 5 splittings on the surface 0.29 eV (31%) too low and the 3 recombinations 0.28 eV (22%) too high. In rev-vdW-DF2, 29 differences between them of over 0.2 eV (0.87 on average) were 58% off, and 86% had the right sign. So rev-vdW-DF2 missed our pass mark (0.2 eV and 25%, with differences under 50% off and 85% right in sign). RPBE met it. Trends between faces are barely tested. No measured case had a halogen, a precursor or a large ligand, or was on Mo or a silicide.", "In all 26 whole reactions that were checked against tabulated enthalpies (of metal halides, carbonyls and RuO₄), all four methods put the way from the gaseous precursor to the film too far uphill, by a mean 1.6 to 1.9 eV a molecule (47% to 57% of the mean size). Their spread doesn't show this error, and how it's shared among the steps is unknown.", "A random 162 steps were searched again on PET-MAD alone, about three times as hard and from another seed. In rev-vdW-DF2 its top was over 0.1 eV lower (about 14% of a typical barrier) in 24, and that much higher in 11. Only 10 of the lower ones were converged saddles that lead to the products, and those were at most 0.5 eV lower.", "As a test of the program alone, VASP made r²SCAN+rVV10 single points on the same structures for 1099 steps of smaller fragments without spin. Its barriers differed from our DFT code's by a mean 0.004 eV (0.6% of their mean size), and by at most 0.03."], "outcome": "The top is a saddle that was converged on DFT's forces, with a negative curvature along its mode. DFT relaxations from its two sides gave the structures before and after it. Those could stop at 0.05 eV/Å, so either may be a shelf and no true minimum.", "top_above_the_reactants_eV": {"rev-vdW-DF2": 0.59, "r²SCAN+rVV10": 0.56, "optB88-vdW": 0.58, "RPBE": 0.48, "range": "0.11 eV, 20% of their mean size (0.03 eV without RPBE)"}, "reaction_energy_eV": {"rev-vdW-DF2": -0.34, "r²SCAN+rVV10": -0.39, "optB88-vdW": -0.36, "RPBE": -0.49, "range": "0.15 eV, 38% of their mean size (0.05 eV without RPBE)", "signs": "agree"}, "rates": {"about": "By transition-state theory, at kT/h over the highest in free energy of the top and the two sides, with no tunnelling, diffusion or count of equivalent paths. Where two fragments meet, a constant is per site, and is to be multiplied by both coverages. The adsorbate's atoms vibrate harmonically on a rigid slab, with imaginary modes and those under 50 cm⁻¹ raised to that, which understates the entropy of what is loosely bound.", "°C": [200, 300, 400], "forward": {"rev-vdW-DF2_zero_point_change_to_the_top_eV": -0.02, "rev-vdW-DF2_prefactor_over_the_top_at_300_°C_per_s": "1.1e+12", "log10_rate_constant_per_s": {"rev-vdW-DF2": [6.0, 7.0, 7.8], "r²SCAN+rVV10": [6.4, 7.4, 8.1], "optB88-vdW": [6.1, 7.2, 7.9], "RPBE": [7.2, 8.0, 8.6], "range": [1.2, 1.0, 0.8], "range_without_RPBE": [0.4, 0.4, 0.3]}}, "backward": {"rev-vdW-DF2_zero_point_change_to_the_top_eV": -0.03, "rev-vdW-DF2_prefactor_over_the_top_at_300_°C_per_s": "2.6e+12", "log10_rate_constant_per_s": {"rev-vdW-DF2": [2.8, 4.5, 5.7], "r²SCAN+rVV10": [2.7, 4.4, 5.6], "optB88-vdW": [2.8, 4.5, 5.7], "RPBE": [2.4, 4.2, 5.4], "range": [0.4, 0.3, 0.3], "range_without_RPBE": [0.1, 0.1, 0.1]}}}, "in_rev-vdW-DF2": {"apart": {"Ta(NH3)Br2*": "Ta to 2 N and 5 Ta; Br to 2 Ta; Br to 1 Ta", "TaBr2*": "Ta to 2 N and 4 Ta; Br to 1 Ta", "NH3*": "N to 1 Ta"}, "along_the_path": {"before": {"eV_against_the_top_on_the_structures_mesh": -0.5, "parting_Ta1–N4_Å": 2.31, "bonded": "Ta to 2 N and 4 Ta; Br to 1 Ta"}, "top": {"eV_against_the_top_on_the_structures_mesh": 0.0, "parting_Ta1–N4_Å": 2.73, "bonded": "Ta to 2 N and 4 Ta; Br to 1 Ta; N to 1 Ta"}, "after": {"eV_against_the_top_on_the_structures_mesh": -0.29, "parting_Ta1–N4_Å": 3.32, "bonded": "Ta to 2 N and 4 Ta; Br to 1 Ta; N to 1 Ta"}}, "at_the_top": {"bonds_to_the_slab_Å": {"Ta1–N(s)": [1.93, 2.09], "Ta1–Ta(s)": [2.81, 2.97, 3.06, 3.56], "Br2–Ta(s)": [2.66], "N4–Ta(s)": [2.72]}, "own_bonds_Å": {"Ta1–Br2": 2.64, "Ta1–Br3": 2.54, "Ta1–N4": 2.73, "N4–H5": 1.03, "N4–H6": 1.03, "N4–H7": 1.02}, "bader_charge_e": 0.49, "bader_charges_e": {"Ta1": 1.6, "Br2": -0.57, "Br3": -0.6, "N4": -1.1, "H5": 0.4, "H6": 0.38, "H7": 0.38}, "work_function_eV": {"clean": 4.28, "with_it": 4.43}, "d_band_centre_of_the_bonded_atoms_when_clean_eV": 0.95, "largest_move_of_a_slab_atom_Å": 0.14, "wavenumbers_cm-1": "165i 37 44 51 92 119 138 152 163 190 196 206 236 473 539 1133 1567 1588 3254 3349 3439", "structure_Å": "Ta1 0.00 0.00 1.04; Br2 2.33 0.49 2.16; Br3 -1.11 0.10 3.32; N4 0.59 -2.52 1.90; H5 0.10 -2.17 2.74; H6 0.18 -3.45 1.71; H7 1.58 -2.63 2.12; Ta(s) -1.54 0.38 -1.28; Ta(s) 0.50 -2.27 -0.81; Ta(s) 0.41 2.98 -0.87; N(s) 0.55 0.94 -0.75; Ta(s) 2.66 0.28 -0.46; N(s) -1.15 -1.23 0.10"}}, "run_times": ["a search for a fragment's poses with the learned potential PET-MAD (103 atoms): 752 s on 16 vCPUs (AMD EPYC).", "a search for a step's saddles with the learned potential PET-MAD (103 atoms): 1,039 s on 16 vCPUs (Intel Xeon).", "rev-vdW-DF2 search for a saddle and its ends in our DFT code, with the learned potential PET-MAD choosing the steps, 2 runs (103 atoms): 821 to 963 s each on 16 vCPUs (Intel Xeon).", "rev-vdW-DF2 relaxation of a slab in our DFT code (96 atoms): 72 s on 16 vCPUs (AMD EPYC).", "rev-vdW-DF2 single point on a slab in our DFT code, with a search for lower electronic states, 3 runs (96 to 103 atoms): 51 to 1,028 s each on 16 vCPUs (AMD EPYC, Intel Xeon).", "r²SCAN+rVV10 single point on a slab in our DFT code, with a search for lower electronic states, 2 runs (96 to 103 atoms): 514 to 823 s each on 16 vCPUs (Intel Xeon).", "optB88-vdW single point on a slab in our DFT code, with a search for lower electronic states, 2 runs (96 to 103 atoms): 78 to 179 s each on 16 vCPUs (AMD EPYC, Intel Xeon).", "RPBE single point on a slab in our DFT code, with a search for lower electronic states, 2 runs (96 to 103 atoms): 98 to 153 s each on 16 vCPUs (Intel Xeon).", "searches for saddles and their ends with a learned potential, and not DFT (103 atoms): 26 s on one shared H100.", "rev-vdW-DF2 force constants of an adsorbate by finite differences in our DFT code, 2 runs (103 atoms): 413 to 1,064 s each on 16 vCPUs (AMD EPYC, Intel Xeon)."]}